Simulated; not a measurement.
{"material": "amorphous Ge₅₀Te₃₅Se₁₅", "family": "selector and phase-change alloys", "design": {"base": "Ge", "second": "Se", "second_percent": 15, "third": "Te", "third_percent": 35, "fourth": null, "fourth_percent": 0}, "nominal_atomic_percent": {"Ge": 50.0, "Se": 15.0, "Te": 35.0}, "method": "One cell of this glass, which learned potentials quenched from the melt and DFT then relaxed. One cell's values scatter about the glass's. The melts were cooled under a load, which was chosen to bring six trial glasses near their measured densities. So fast a quench leaves more disorder than a real glass has, and the composition may really crystallise or unmix. The cells were relaxed in r²SCAN+rVV10 at one k-point, without spin, first by VASP and then more tightly by our DFT code, which moved this cell's atoms by up to 0.58 Å. The density, the neighbours, the spectrum and HSE06's levels are our DFT code's, of the cells as it left them. The moduli, the formation energy and any dielectric constant are VASP's, of the cells as VASP had left them. A cell counts as relaxed if no force is over 0.15 eV/Å. A learned potential proposes how the ions follow a strain or a field, and directions in which it slides are pinned. That can leave one cell's modulus a fifth too high. The moduli are Voigt's averages, an upper bound. Neighbours are counted within 0.4 Å of the sum of their covalent radii but not across four-membered rings, and their means are over the atoms. The mean bond length averages each kind of bond's median. The formation energy is from the elements' crystals and molecules, whose runs had their own cutoff and k-meshes, with no correction. The electrons' responses are plain r²SCAN's. The spectrum is our DFT code's, of independent electrons on a 2×2×2 mesh, with the empty bands raised by HSE06's shift. Tauc's line is fitted where α is 100,000 to 400,000 per cm. The index is at 1550 nm, from that spectrum alone. The index leaves out the defects' absorption, below the Tauc gap or under 0.25 eV in r²SCAN. A nearly gapless cell's index can be a fifth from the others'. In plain r²SCAN this cell's gap is 0.32 eV at Γ, but 0.01 eV on the spectrum's mesh, so a gap at Γ overstates its band gap.", "check_against_measurements": {"summary": "Against measurements on chalcogenide films and glasses, this method's mean error, and its root-mean-square error in a change, were: density 3% low and 4% (32 cases, and 1 with no value); Young's modulus 14% low and 20% (32 cases); index 7% high and 11% (18 cases); dielectric constant κ 4% high and 24% (8 cases, and 2 with no value); Tauc gap 22% low and 29% (27 cases). Over amorphous materials of all sorts, they were 1% high and 2% for 50 bond lengths, and 1% high and 13% for 53 coordination numbers. Between like materials the Tauc gap did no better than predicting no change. There were too few cases to judge dielectric constant κ. No formation energy or thermal conductivity was compared. The check didn't have our DFT code's relaxation, spectra and levels, so the errors with those are untested.", "properties": {"density": {"bar": "met", "least_change_taken_as_resolved": "10%"}, "Young's modulus": {"bar": "missed, with an error in a change of 20%, against a bar of 13% and 44% for predicting no change", "least_change_taken_as_resolved": "22%"}, "refractive index": {"bar": "missed, with an error in a change of 11%, against a bar of 3.5% and 22% for predicting no change", "least_change_taken_as_resolved": "13%"}, "mean bond length": {"bar": "missed, with an error in a change of 2.7% among films, against a bar of 2% and 22% for predicting no change", "least_change_taken_as_resolved": "4%"}, "mean coordination number": {"bar": "missed, with an error in a change of 13% (15% among films), against a bar of 10% and 69% for predicting no change", "least_change_taken_as_resolved": "17%"}}, "failed": {"Tauc gap, between like materials": "an error in a change of 29%, against a bar of 9% and 24% for predicting no change"}}, "atoms_in_the_cell": {"Ge": 50, "Se": 15, "Te": 35}, "density_g_per_cm3": 5.348, "youngs_modulus_gpa": null, "mean_coordination": 3.04, "mean_bond_length_angstrom": 2.654, "formation_energy_ev_per_atom": 0.027, "refractive_index": 4.594, "tauc_gap_ev": null, "bulk_modulus_gpa": null, "shear_modulus_gpa": null, "hse06_gap_between_levels_at_gamma_ev": 0.418, "failures": ["It gave no response to a field. As VASP had left it, its gap in r²SCAN is under 0.25 eV, which is too narrow for a finite field."], "structure_from_the_learned_potential": {"cubic_cell_side_angstrom": 14.172, "positions_angstrom": {"Ge": [[3.622, 10.324, 3.469], [5.26, 3.187, 13.392], [4.15, 0.086, 14.023], [4.909, 11.929, 13.402], [0.862, 4.412, 7.768], [10.769, 9.953, 2.672], [7.418, 12.192, 4.003], [6.165, 13.623, 5.717], [1.675, 12.676, 7.436], [3.219, 6.086, 3.316], [10.963, 2.433, 1.333], [8.085, 5.022, 10.943], [4.063, 7.42, 5.286], [0.628, 8.927, 4.879], [2.58, 9.001, 12.055], [12.017, 0.137, 10.615], [13.853, 5.037, 11.418], [3.214, 11.375, 5.89], [9.72, 1.359, 10.784], [1.063, 2.133, 13.616], [8.765, 12.219, 11.308], [11.749, 3.93, 12.119], [9.845, 7.188, 0.944], [11.022, 13.552, 4.229], [2.162, 11.845, 9.754], [1.75, 1.559, 10.124], [6.128, 3.587, 4.524], [5.725, 10.027, 0.726], [10.219, 9.143, 5.023], [8.214, 7.475, 11.263], [12.537, 11.685, 5.696], [13.515, 1.327, 6.277], [6.946, 9.642, 7.297], [4.622, 6.594, 11.293], [2.117, 0.884, 6.768], [9.801, 13.895, 0.746], [1.869, 3.726, 11.419], [8.216, 5.173, 1.046], [10.944, 8.926, 9.962], [12.964, 2.619, 2.907], [4.598, 3.96, 8.02], [7.643, 3.938, 13.144], [8.045, 7.375, 4.071], [11.012, 4.958, 8.266], [13.413, 9.422, 12.103], [10.055, 3.757, 10.234], [10.632, 3.616, 6.089], [2.547, 1.903, 2.869], [5.127, 6.323, 7.214], [0.842, 9.177, 1.384]], "Se": [[1.094, 10.651, 13.347], [4.531, 1.374, 12.021], [13.456, 12.66, 7.751], [13.632, 0.469, 3.693], [2.406, 8.782, 6.511], [8.677, 1.765, 13.025], [5.829, 4.433, 10.354], [2.669, 5.059, 9.386], [11.372, 12.204, 2.036], [10.48, 7.469, 11.998], [5.479, 8.157, 8.691], [13.977, 2.438, 8.965], [11.334, 4.626, 0.194], [3.623, 1.233, 8.698], [8.571, 9.163, 1.925]], "Te": [[6.917, 1.708, 6.72], [1.091, 13.516, 11.426], [1.705, 14.094, 0.885], [10.659, 6.124, 3.377], [3.702, 14.111, 4.809], [12.232, 8.639, 0.95], [7.928, 14.028, 9.605], [7.63, 12.22, 13.666], [5.941, 9.184, 4.687], [10.849, 1.122, 6.948], [0.778, 3.777, 1.559], [3.511, 8.479, 1.275], [0.979, 9.479, 9.858], [9.735, 7.255, 8.076], [0.797, 11.116, 3.379], [9.26, 3.662, 3.139], [13.316, 6.163, 9.089], [13.192, 3.953, 5.209], [3.412, 3.893, 5.128], [3.38, 5.043, 13.308], [9.787, 11.565, 6.166], [6.164, 5.919, 2.487], [5.354, 11.933, 7.615], [0.382, 7.0, 13.004], [0.596, 6.854, 3.385], [11.239, 12.188, 12.093], [7.393, 5.391, 6.216], [12.617, 1.539, 12.925], [8.298, 9.931, 10.076], [5.119, 1.96, 1.618], [12.646, 9.023, 6.386], [6.456, 7.414, 13.187], [8.496, 0.352, 3.084], [4.438, 11.044, 10.917], [5.126, 12.244, 2.369]]}}, "structure_relaxed_by_dft": {"cubic_cell_side_angstrom": 14.231, "positions_angstrom": {"Ge": [[4.202, 10.356, 3.456], [5.239, 3.2, 13.247], [4.034, 14.218, 13.747], [4.862, 11.802, 13.554], [0.664, 4.673, 7.749], [10.904, 10.455, 3.041], [8.07, 12.239, 4.191], [6.434, 13.458, 5.768], [1.851, 12.553, 7.638], [3.181, 6.378, 3.093], [10.935, 2.634, 1.27], [8.138, 5.087, 11.047], [3.992, 7.32, 5.321], [0.751, 9.02, 5.006], [2.236, 8.88, 12.233], [12.066, 0.283, 10.555], [13.887, 5.257, 11.501], [3.28, 11.469, 5.711], [9.675, 1.41, 10.776], [1.009, 2.139, 13.516], [8.837, 12.27, 11.304], [11.781, 4.096, 12.147], [9.936, 7.438, 1.013], [11.27, 13.548, 3.961], [2.012, 11.754, 10.005], [1.723, 1.639, 9.867], [5.859, 3.068, 4.873], [6.971, 10.213, 0.639], [10.461, 8.971, 5.69], [8.421, 7.506, 11.58], [12.462, 11.796, 5.826], [13.546, 1.411, 6.402], [7.039, 9.415, 7.359], [4.694, 6.6, 11.407], [2.132, 1.231, 5.75], [9.957, 14.15, 0.702], [1.844, 3.889, 11.387], [8.065, 5.46, 0.954], [10.708, 9.216, 9.662], [12.914, 2.729, 2.894], [4.262, 3.956, 8.241], [7.653, 4.003, 13.217], [7.605, 6.632, 3.88], [11.036, 4.997, 8.199], [13.142, 9.56, 12.997], [10.088, 3.832, 10.221], [10.554, 3.612, 6.031], [2.521, 1.771, 2.572], [5.025, 6.136, 7.251], [1.129, 9.233, 1.594]], "Se": [[1.161, 10.688, 13.698], [4.373, 1.44, 11.841], [13.704, 13.158, 7.609], [13.476, 0.523, 3.641], [2.56, 8.857, 6.598], [8.678, 1.863, 13.039], [5.881, 4.533, 10.43], [2.475, 5.357, 9.424], [11.595, 12.441, 1.674], [10.735, 7.712, 11.897], [5.502, 7.97, 8.709], [13.869, 2.612, 8.822], [11.347, 4.829, 0.167], [2.984, 0.449, 8.014], [8.729, 9.39, 2.255]], "Te": [[6.932, 1.52, 6.905], [0.882, 13.714, 11.298], [1.614, 14.147, 0.735], [10.699, 6.274, 3.402], [4.103, 14.011, 4.523], [12.384, 8.858, 1.477], [7.89, 14.081, 9.598], [7.668, 12.625, 13.661], [6.111, 8.806, 4.771], [10.864, 1.096, 6.798], [0.77, 3.73, 1.537], [3.932, 8.554, 1.51], [0.62, 9.568, 10.158], [9.612, 7.274, 7.885], [1.057, 11.221, 3.565], [9.327, 3.798, 3.135], [13.197, 6.349, 9.161], [13.042, 4.116, 5.185], [3.181, 3.717, 5.583], [3.4, 5.093, 13.418], [10.074, 11.297, 7.069], [5.818, 5.196, 2.397], [5.466, 11.701, 7.539], [0.183, 7.104, 13.347], [0.601, 6.91, 3.593], [11.392, 12.134, 11.679], [7.218, 5.085, 6.185], [12.557, 1.636, 12.943], [8.072, 9.88, 10.257], [5.069, 1.723, 1.289], [13.017, 9.259, 6.71], [6.516, 7.41, 13.369], [8.748, 0.435, 3.091], [4.35, 11.072, 11.045], [5.954, 12.058, 2.359]]}}, "structure_as_vasp_had_left_it": {"cubic_cell_side_angstrom": 14.238, "positions_angstrom": {"Ge": [[4.023, 10.417, 3.406], [5.187, 3.296, 13.405], [4.094, 0.069, 13.883], [4.901, 11.882, 13.688], [0.651, 4.569, 7.731], [11.158, 10.428, 2.928], [8.057, 12.236, 4.265], [6.433, 13.527, 5.801], [1.842, 12.636, 7.604], [3.228, 6.329, 3.023], [10.944, 2.613, 1.274], [8.082, 5.076, 11.091], [4.014, 7.305, 5.274], [0.711, 8.941, 4.964], [2.53, 8.985, 12.218], [11.989, 0.218, 10.556], [13.937, 5.114, 11.444], [3.295, 11.521, 5.755], [9.613, 1.382, 10.839], [0.975, 2.054, 13.513], [8.788, 12.247, 11.32], [11.781, 4.056, 12.134], [9.896, 7.492, 1.054], [11.33, 13.548, 3.931], [2.052, 11.779, 9.948], [1.545, 1.585, 9.906], [6.0, 3.224, 4.819], [6.971, 10.129, 0.79], [10.459, 8.843, 5.685], [8.372, 7.517, 11.558], [12.453, 11.694, 5.709], [13.513, 1.368, 6.4], [6.937, 9.491, 7.346], [4.595, 6.609, 11.435], [2.131, 1.341, 5.743], [9.977, 14.183, 0.679], [1.941, 3.736, 11.456], [8.207, 5.413, 1.0], [10.761, 9.182, 9.713], [12.913, 2.758, 2.898], [4.336, 3.965, 8.208], [7.601, 4.007, 13.282], [7.913, 6.957, 4.258], [10.975, 4.955, 8.217], [13.381, 9.504, 12.574], [10.033, 3.801, 10.263], [10.528, 3.566, 6.044], [2.43, 1.799, 2.622], [5.033, 6.192, 7.259], [1.012, 9.181, 1.526]], "Se": [[1.187, 10.683, 13.598], [4.333, 1.53, 11.97], [13.678, 13.119, 7.534], [13.505, 0.555, 3.647], [2.513, 8.748, 6.552], [8.543, 1.813, 13.081], [5.82, 4.519, 10.486], [2.461, 5.2, 9.422], [11.701, 12.511, 1.64], [10.703, 7.702, 11.877], [5.426, 8.041, 8.723], [13.766, 2.561, 8.829], [11.319, 4.804, 0.137], [2.916, 0.562, 8.078], [8.806, 9.442, 2.385]], "Te": [[6.954, 1.582, 6.905], [0.767, 13.617, 11.282], [1.644, 14.111, 0.777], [10.768, 6.241, 3.354], [4.069, 14.033, 4.572], [12.375, 8.883, 1.122], [7.844, 14.073, 9.618], [7.691, 12.518, 13.731], [6.001, 8.974, 4.775], [10.833, 1.041, 6.783], [0.738, 3.727, 1.47], [3.88, 8.54, 1.471], [0.902, 9.445, 10.066], [9.608, 7.274, 7.925], [0.946, 11.158, 3.523], [9.297, 3.789, 3.086], [13.188, 6.255, 9.119], [13.029, 4.117, 5.22], [3.287, 3.773, 5.494], [3.405, 5.204, 13.564], [10.023, 11.257, 6.915], [6.138, 5.616, 2.657], [5.417, 11.809, 7.606], [0.313, 7.05, 13.172], [0.591, 6.876, 3.465], [11.339, 12.104, 11.743], [7.308, 5.126, 6.338], [12.525, 1.575, 12.941], [8.106, 9.878, 10.191], [5.043, 1.841, 1.452], [13.009, 9.18, 6.717], [6.45, 7.506, 13.305], [8.824, 0.417, 3.136], [4.364, 11.178, 11.115], [5.909, 12.074, 2.396]]}}, "notes_on_the_results": {"why_null": "Values of tauc_gap_ev that aren't known to be sound are left out. Values of youngs_modulus_gpa, bulk_modulus_gpa and shear_modulus_gpa that aren't known to be sound are left out."}, "run_times": ["melt and quench on a learned NEP in LAMMPS, and an anneal on PET-MAD-S 1.6, 6 runs (100 atoms): 893 to 1,124 s each on 4 vCPUs (AMD EPYC, Intel Xeon).", "r²SCAN+rVV10 relaxation in our DFT code, 6 runs (100 atoms): 74 to 212 s each on 8 vCPUs (AMD EPYC, Intel Xeon).", "r²SCAN optical spectrum and HSE06 levels in our DFT code, 6 runs (100 atoms): 106 to 137 s each on 16 vCPUs (AMD EPYC)."]}